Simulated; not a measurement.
{"formula": "ZnSiN2", "space_group": "I-42d", "property": "relaxed structure and formation energy", "method": {"name": "r²SCAN", "program": "dft", "known_error": "On compounds other than oxides and halides in our tests, it missed measured formation enthalpies by 0.06 eV per atom and volumes by 1.6% on average. Its competing phases and elements may have used any of our builds. Put on one zero, their energies agreed within 0.13 meV per atom in nine of ten, but about one magnetic run in fifty ended in another state."}, "notes": ["A learned potential took the relaxation's first steps, and DFT finished it. No distortion of lower symmetry was looked for, except any that an order of spins or orbitals brings, so the crystal may be unstable against one.", "The hull is built from a list of measured and predicted phases of these elements, in the same method. Most of those were relaxed by a learned potential and then loosely by DFT, which in a few left the potential's cell as it was.", "The formation energy is relative to hcp Zn, diamond Si and N₂ molecules.", "The gap in r²SCAN is typically 20 to 30% too narrow, by our tests."], "values": {"formation_energy_eV_per_atom": -0.96, "energy_above_hull_meV_per_atom": 7, "cohesive_energy_eV_per_atom": 4.89, "band_gap_eV": 3.76, "gap_is_direct": false, "least_direct_gap_eV": 3.91, "density_g_per_cm3": 4.93, "volume_Å3_per_atom": 10.23, "magnetic_order": "none", "dimensions_of_bonding": 3, "is_polar": false, "nearest_neighbours_Å": {"Si–N": 1.75, "Zn–N": 2.04}, "neighbours": {"Zn": "4 N at 2.04 Å [ZnN₄ tetrahedron, angles 105 to 119°]", "Si": "4 N at 1.75 Å [SiN₄ tetrahedron]", "N": "2 Si at 1.75 Å (121° apart) and 2 Zn at 2.04 Å"}, "shortest_distances_of_other_pairs_Å": {"Zn–Zn": 3.04, "Zn–Si": 3.04, "Si–Si": 3.04}, "lowest_mixture_of_other_formulas": [{"formula": "Si3N4", "space_group": "P6_3/m", "share_of_atoms": 0.583, "formation_energy_eV_per_atom": -1.283, "structure_is_from": "the Materials Project"}, {"formula": "Zn3N2", "space_group": "Ia-3", "share_of_atoms": 0.417, "formation_energy_eV_per_atom": -0.029, "structure_is_from": "the Materials Project"}], "energy_above_that_mixture_meV_per_atom": -200}, "structure": {"cell": {"a": 4.441, "c": 8.299}, "sites": [["Zn", "4a", 0, 0, 0], ["Si", "4b", 0, 0, 0.5], ["N", "8d", 0.3062, 0.25, 0.125]], "relaxed_in": "r²SCAN", "before_relaxation": {"source": "a calculated one from the Alexandria database", "space_group": "I-42d", "cell": {"a": 4.484, "c": 8.372}, "sites": [["Zn", "4a", 0, 0, 0], ["Si", "4b", 0, 0, 0.5], ["N", "8d", 0.3077, 0.25, 0.125]]}}, "notes_on_the_results": {"notes": ["Through its 4 N, Zn shares corners with 4 Zn (Zn–N–Zn 96°) and 8 Si. Through its 4 N, Si shares corners with 8 Zn and 4 Si (Si–N–Si 121°).", "The crystal lies 7 meV per atom above another structure of this formula, one from the Materials Project in space group Pna2_1. That structure has a formation energy of −0.967 eV per atom and 10.3 Å³ per atom, and is listed with 16 atoms in its primitive cell. On its own mesh of k-points, that structure's gap is 3.9 eV in r²SCAN. The Materials Project or the COD lists a sample in that space group.", "No moments survive from a start with parallel spins.", "The band gap is indirect, from a point near k = (0.61, 0, 0) to Γ. The least direct gap lies at Γ. Here k is in the reciprocal axes of the conventional cell."]}, "run_times": {"relaxation_and_ground_state": ["The learned potential PET-MAD, first guess at the structure, which DFT may not use (8 atoms): 13 s on 4 vCPUs (AMD EPYC).", "r²SCAN single point, 2 runs (8 atoms): 4 s (432 k-points) and 8 s (5×5×5 k-mesh, spin-polarised) on 4 vCPUs (AMD EPYC).", "r²SCAN relaxation (8 atoms, 5×5×5 k-mesh, 5 steps): 8 s on 4 vCPUs (AMD EPYC).", "r²SCAN single point with band energies, 2 runs (8 atoms, 5×5×5 k-mesh): 3 s (bands at 10 k-points) and 8 s (bands at 71 k-points) on 4 vCPUs (AMD EPYC).", "Together these used 2.9 vCPU-minutes."]}}